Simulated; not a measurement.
{"formula": "La4N2Se3", "space_group": "C2/c", "property": "point defect", "of": {"defect": "N vacancy"}, "method": {"name": "r²SCAN+rVV10 supercell at one k-point, searched from several starting structures in PBEsol, corrected for its size, and set against HSE06's band edges", "program": "VASP 6.6.1, with our DFT code for the band edges and the permittivity, and pydefect 0.10.1 for the correction", "known_error": "Seven anion vacancies' levels were 0.6 eV from measured ones on average; formation energies were 0.5 eV off for Schottky and Frenkel pairs, nearly all in halides, and a like calculation of neutral oxygen vacancies was 0.8 eV off."}, "notes": ["Charges from +3 to −1 were calculated, in a supercell of 54 atoms whose images lie 10.3 Å apart. There, at one mean-value k-point, away from Γ, VASP relaxed twelve defect structures with PBEsol, and then, with r²SCAN+rVV10, the best at each charge that the defect held. A relaxation stops, often at its first step in the second functional, once it is predicted to gain under 4 meV more in the first or 8 meV in the second, and that gain is counted. One that runs out of steps may have up to 50 meV left. The size correction (after Kumagai and Oba) uses a static permittivity of 15 to 23 by axis.", "The remaining notes are on the crystal's structure and ground state.", "The gap in r²SCAN+rVV10 is typically 20 to 30% too narrow, by our tests."], "caution": "Some of these results are doubtful; see the notes after them.", "values": {"host_band_gap_eV": 2.39, "stable_charges": [3, 2, 1, 0], "further_charges_may_be_stable": true, "transition_levels": [{"charges": "+3/+2", "above_valence_band_eV": 1.07, "below_conduction_band_eV": 1.32}, {"charges": "+2/+1", "above_valence_band_eV": 2.09, "below_conduction_band_eV": 0.3}, {"charges": "+1/0", "above_valence_band_eV": null, "below_conduction_band_eV": null}], "formation_energy_with_fermi_level_at_valence_band_top_eV": {"+3": -4.06, "+2": -2.99, "+1": -0.9, "0": null}, "formation_energy_with_fermi_level_in_mid_gap_eV": -0.6, "growth_for_these_energies": {"favours_the_defect": "most", "chemical_potentials_from_elements_at_0_K_eV": {"N": -2.57}, "in_equilibrium_with": ["solid LaSe from the Materials Project", "solid La₃N₂Se from OQMD"]}, "opposite_growth": {"chemical_potentials_from_elements_at_0_K_eV": {"N": -1.03}, "in_equilibrium_with": ["N₂ gas at 1000 K and 1 bar"], "adds_to_formation_energy_eV": 1.54}, "unpaired_electrons": {"+3": 0, "+2": 1, "+1": 0}, "capture_of_a_carrier": {"charge_before": 3, "captures": "electron", "zero_phonon_line_eV": 1.32, "relaxation_energy_eV": 0.47, "mean_phonon_energy_meV": 29, "huang_rhys_factor": 16.3, "classical_barrier_to_nonradiative_capture_eV": 0.38, "emission_peak_if_radiative_eV": 0.85, "emission_width_at_300_K_eV": 0.39}}, "structure": {"cell": {"a": 13.347, "b": 10.342, "c": 6.57, "beta": 89.96}, "sites": [["La", "8f", 0.1255, 0.1816, 0.0295], ["La", "8f", 0.1647, 0.422, 0.5741], ["N", "8f", 0.2058, 0.3745, 0.9164], ["Se", "4e", 0, 0.4031, 0.25], ["Se", "8f", 0.1162, 0.1308, 0.5356]], "relaxed_in": "r²SCAN+rVV10", "starting_structure": "a calculated one from the Materials Project"}, "ground_state": {"method": "r²SCAN+rVV10", "program": "our DFT code", "energy_above_hull_meV_per_atom": 0, "magnetic_order": "none"}, "notes_on_the_results": {"notes": ["Aligned by the mean electrostatic potential, HSE06's valence-band top lies 0.33 eV below r²SCAN+rVV10's, and its conduction-band bottom 0.18 eV above r²SCAN+rVV10's, whose gap is 1.88 eV with the supercell's settings. Unless it is said below, a deep level stays put while those edges move, so its depth changes by that edge's shift.", "The level (+1/0) isn't settled: at a charge of 0, its electron might trap itself in so polar a crystal, and no distortion that would trap it was calculated. It isn't known whether the defect can turn negative.", "At a charge of +3, its 4 nearest La (at first 2.35 to 2.41 Å away) move about 0.3 Å outwards. At a charge of +2, with one unpaired electron and 85% of the atoms' spin on four La, its 4 nearest La (at first 2.35 to 2.41 Å away) move about 0.2 Å outwards. At a charge of +1, its 4 nearest La (at first 2.35 to 2.41 Å away) move about 0.15 Å outwards.", "At a charge of +3 the defect can capture an electron from the conduction-band bottom, which frees 1.32 eV. The atoms then move, by 3.4 amu^½ Å in mass-weighted distance, and give 0.47 eV to phonons, so the emission peaks at 0.85 eV. Of that relaxation, 0.15 eV is the correction for the cell's size, mostly for the ions' polarisation beyond it. The motion and its forces are only those within the cell. By the forces that set off that motion, the phonons' mean energy is 29 meV, and so the Huang–Rhys factor is 16. That makes the band 0.27 eV wide at half its height in the cold, and 0.39 eV at 300 K. The two states' parabolas cross 0.38 eV up, which is the classical barrier to capture without light. Any error in HSE06's gap passes into these energies. Stiff modes rule the phonons' mean energy, so the Huang–Rhys factor is a lower bound. In our tests in GaN, this method's emission peaks were 0.15 to 0.9 eV too low.", "Much of the conduction-band bottom lies on La, whose 4f levels r²SCAN+rVV10 misplaces, so the defect's levels are less sure than usual.", "These further numbers aren't settled. By r²SCAN+rVV10's own states, at +3, +2, +1, 0 and −1, (+1/0) lies 0.03 eV inside the conduction band. A carrier in a wide orbital is counted from its band edge there, and moves with it from r²SCAN to HSE06. The energy of so spread an electron depends on the cell. At its one k-point, the perfect crystal's lowest empty level lies 0.26 eV above the conduction-band bottom.", "These numbers aren't settled, and are only for information. With the Fermi level at the valence-band top, the formation energy came out at 1.46 eV or less at a charge of 0. A bound isn't a run's energy, but that of the next charge with a weakly bound carrier added.", "With the Fermi level at the valence-band top, the formation energy is 4.21 eV at a charge of −1. By these runs that charge is never stable, and in a larger cell the defect may not keep it.", "N₂ is taken as no richer than at 1000 K and 1 bar, and all else is at 0 K. With the Fermi level less than 1.49 eV above the valence-band top its energy is below zero, so it would form until it had pushed the Fermi level back.", "Another form of this crystal is 2 meV per atom lower, so this one may be unstable to a distortion that this supercell can't hold."]}, "run_times": {"this_property": ["Our DFT code, r²SCAN single point (18 atoms, 24 k-points): 17 s on 4 vCPUs (AMD EPYC).", "Our DFT code, r²SCAN single point (18 atoms, 90 k-points): 15 s on 16 vCPUs (AMD EPYC).", "Our DFT code, r²SCAN single point with band energies, 3 runs (18 atoms, 24 k-points): from 12 s (bands at 63 k-points) to 19 s (bands at 66 k-points) on 16 vCPUs, summing to 46 s.", "Our DFT code, r²SCAN single point with band energies (18 atoms, 24 k-points, bands at 15 k-points): 21 s on 4 vCPUs (AMD EPYC).", "Our DFT code, HSE06 single point with band energies (18 atoms, 36 k-points, bands at 5 k-points): 4.5 min on 32 vCPUs (AMD EPYC).", "Our DFT code, r²SCAN single point with band energies (18 atoms, 50 k-points, bands at 4 k-points): 31 s on 4 vCPUs (AMD EPYC).", "Our DFT code, r²SCAN DFPT Γ-point phonons, permittivity and Born charges with their ground state (18 atoms, 32 k-points, further k-points of its own for the field's response): 83 s on 16 vCPUs (AMD EPYC).", "pydefect, finite-size charge corrections, 16 runs: 2 to 4 s each on 4 vCPUs (AMD EPYC), summing to 40 s.", "Its runs, timed or not, include those on the perfect crystal, and any on an element, but not those behind its hull of competing phases."]}}